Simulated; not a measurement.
{"formula": "MnPaP2N6", "space_group": "C2/c", "property": "altermagnetism and spin splitting", "method": {"name": "r²SCAN", "program": "dft", "known_error": "Its classing of a given order agreed with a second analysis for all 137 antiferromagnets in our tests, so it is as sure as the calculated order and structure."}, "notes": ["The values leave out spin–orbit coupling.", "The remaining notes are on the crystal's structure and ground state.", "Few compounds of Pa have been made, so a missing competing phase is likelier than usual.", "r²SCAN can choose the wrong magnetic order, or give one to a crystal that really has none."], "caution": "The crystal's structure or ground state is in some doubt; see the notes after the results.", "values": {"is_altermagnet": false, "largest_spin_moment_within_a_sphere_μB": 3.23}, "structure": {"cell": {"a": 9.848, "b": 8.957, "c": 5.188, "beta": 107.22}, "sites": [["Mn", "4e", 0, 0.092, 0.25], ["Pa", "4e", 0, 0.6947, 0.25], ["P", "8f", 0.2133, 0.4095, 0.2796], ["N", "8f", 0.1147, 0.0956, 0.6297], ["N", "8f", 0.132, 0.258, 0.1562], ["N", "8f", 0.1498, 0.47, 0.5225]], "relaxed_in": "r²SCAN", "starting_structure": "a calculated one from the Alexandria database"}, "ground_state": {"method": "r²SCAN", "program": "dft", "energy_above_hull_meV_per_atom": 0, "magnetic_order": "antiferromagnetic"}, "notes_on_the_results": {"notes": ["In the calculated order, spins are opposed in all of the Mn–Mn pairs at 3.07 Å. The real crystal's pattern can be another.", "It isn't an altermagnet, since an inversion takes one spin's atoms to the other's, which makes the two spins' bands the same at every k-point. None of the orders that were searched is one.", "The remaining notes are on the crystal's structure and ground state.", "Without a U, the gap in r²SCAN of a compound with moments on an open d shell can be several times too narrow."]}}